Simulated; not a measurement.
{"formula": "SrPt8P2", "space_group": "C2/m", "property": "optical response and colour of a metal", "method": {"name": "r²SCAN", "program": "dft", "known_error": "In our tests on 21 metals, its reflectance near 633 nm missed the measured one by 4 percentage points in the median, but by 19 to 28 in copper, TiN and AuAl₂, and in an earlier test by 38 in VN."}, "notes": ["The spectrum is that of independent particles, without local fields or spin–orbit coupling. The free electrons' damping isn't calculated, but taken as 0.1 eV. The transitions between bands are smeared by 0.1 eV, and their lifetimes, which would smooth peaks and dips, are left out.", "A reflectance is a flat surface's at normal incidence, and the colour is that of its mirror reflection in daylight. They and ε are means over polarisations. The film is free-standing and has that mean ε, and the sunlight is AM1.5G. The sphere is far smaller than the wavelength, and a value for a range is a mean over photon energy.", "The lowest plasmon is taken as the first energy at which ε₁ rises through zero with an ε₂ under 2, or under 5 if that zero is sharp."], "values": {"unscreened_plasma_energy_of_free_electrons_eV": 3.86, "least_unscreened_plasma_energy_over_polarisations_eV": 3.0, "polarisation_of_plasmon_and_onset": "in the direction in which the crystal conducts best", "lowest_plasmon_eV": null, "interband_onset_eV": null, "reflectance_percent": {"450 nm": 52, "550 nm": 55, "633 nm": 59, "650 nm": 59}, "permittivity_at_633_nm": {"ε1": -4.5, "ε2": 20}, "interband_ε2": {"0.5 eV": 78, "0.75 eV": 50, "1 eV": 40, "1.25 eV": 34, "1.5 eV": 29, "2 eV": 19, "3 eV": 12, "5 eV": 6.5}, "plasmonic_quality_−ε1/ε2_at_633_nm": 0.22, "colour_CIELAB": {"L*": 79, "a*": 1, "b*": 3, "C*": 4}, "sunlight_absorbed_by_an_opaque_piece_percent": 39, "daylight_through_a_10_nm_film_percent": 25, "width_of_hyperbolic_range_eV": 0.0, "absorption_of_a_small_sphere_in_water_um2_per_um3": {"400 to 700 nm": 17, "700 to 1350 nm": 4.6}, "mean_interband_ε2_from_800_to_2500_nm": 43}, "structure": {"cell": {"a": 11.962, "b": 4.071, "c": 9.328, "beta": 127.29}, "sites": [["Sr", "2a", 0, 0, 0], ["Pt", "4i", 0.0279, 0, 0.3735], ["Pt", "4i", 0.2636, 0, 0.9098], ["Pt", "4i", 0.3226, 0, 0.6526], ["Pt", "4i", 0.3332, 0, 0.3478], ["P", "4i", 0.44, 0, 0.2091]], "relaxed_in": "r²SCAN", "starting_structure": "a guess, made by putting other elements into another crystal's structure, and relaxing or resizing it with learned potentials"}, "ground_state": {"method": "r²SCAN", "program": "dft", "energy_above_hull_meV_per_atom": 0, "magnetic_order": "none"}, "notes_on_the_results": {"notes": ["The free electrons' plasma energy is 3.86 eV (4.3 along b, 4.2 at 7° from a and 3.0 nearly perpendicular to the ab plane). The plasmon is given for light polarised in the direction in which the crystal conducts best. That polarisation's ε₁ first rises through zero at 4.60 eV, but with an ε₂ of 6.8 that is too damped to count as a plasmon. That polarisation has no plasmon up to 24 eV.", "For light polarised in the direction in which the crystal conducts best, the ε₂ of the transitions between bands is already over 1 at 0.3 eV, the lowest energy that is looked at, so no onset is given.", "At 633 nm, depending on the polarisation, the reflectance runs from 53 to 62%, a contrast of 9 points.", "The absorption of a small sphere of it in water has no strong, clear peak between 0.5 and 5 eV, but rises to 60 μm² per μm³ by 5 eV. The sphere's plasmon needs ε₁ near −3.5 and a small ε₂.", "From 4.53 eV to 4.95 eV, ε₁ is negative for one polarisation and positive for another, and that is the widest of several such stretches. But to count as hyperbolic it has to be larger in size than ε₂ in both, and no such range is 0.05 eV wide. Within that stretch it comes nearest at 4.67 eV, where ε is −0.66 + 7.1i at 49° from a and 0.53 + 6.0i at 11° from c."]}, "run_times": {"this_property": ["r²SCAN single point with independent-particle optics (11 atoms, 375 k-points, 184 bands, k·p interpolation between the k-points): 65 s on 16 vCPUs (AMD EPYC)."]}}